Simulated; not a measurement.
{"formula": "LaY4Al5", "space_group": "P4/mmm", "property": "orbital make-up of the electronic states", "method": {"name": "r²SCAN, with Löwdin's projections of the states", "program": "our DFT code", "known_error": "In our tests on 61 crystals, our DFT code and VASP agreed within 0.05 eV on a centre and 1 point on a share nine times in ten, but another choice of orbitals often changes a share by 10 to 60% of itself, and typically moves a centre by 0.1 eV, or by 0.3 for an early metal's d and 0.7 for a metal's p."}, "notes": ["Our DFT code projects the states on free atoms' orbitals, made orthogonal by Löwdin's method, and our own script averages over energy, so counts and shares are approximate.", "A shell's centre is the mean energy of the middle 80% of its filled states, over all its element's atoms, and its marks are the means around their 10% and 90% points. Its count includes its share of the bonds, so a formally empty shell has one too.", "Energies are from the Fermi level, and states are counted down to −12 eV, or −17 for La 5d, Y 4d and Al 3p. A shell may have gaps between its marks, so its centre is a mean and needn't be a level. Weight in a distant band can pull a mark far out, and the centre too.", "Densities of states are of both spins, and are converged to about 5%, except beside narrow peaks and in dips. Those at the Fermi level are averaged over about 0.1 eV, so beside a steep edge they take in its tail.", "The rest of the states lies in shells that aren't named, such as most elements' outer s, or in no orbital, as between the atoms. Most metals' empty p shells aren't projected on, so their neighbours' counts and shares take in part of that weight.", "The d shells of La and Y are wide enough to take in part of the neighbours' states, so their weight in the filled states and at the Fermi level can be too high.", "The f shell of La is empty in the free atom, so its count is mixed in from other states, and its weight in the filled states and at the Fermi level depends much on the projection."], "values": {"filled_shells": {"La 5d": {"electrons_per_atom": 2.3, "centre_eV": -1.96, "lower_mark_eV": -5.1, "upper_mark_eV": -0.4}, "La 4f": {"electrons_per_atom": 0.2, "centre_eV": -1.11, "lower_mark_eV": -3.1, "upper_mark_eV": -0.2}, "Y 4d": {"electrons_per_atom": 2.2, "centre_eV": -2.14, "lower_mark_eV": -5.2, "upper_mark_eV": -0.5}, "Al 3p": {"electrons_per_atom": 2.1, "centre_eV": -2.13, "lower_mark_eV": -4.8, "upper_mark_eV": -0.8}}, "states_at_the_fermi_level_per_eV_per_atom": 0.35, "mean_states_per_eV_per_atom_in_ranges_from_the_fermi_level": {"−1.5 to 0 eV": 0.58, "−0.3 to 0 eV": 0.35, "0 to 0.3 eV": 0.36, "0 to 1.5 eV": 0.97}, "shares_at_the_fermi_level_percent": {"Y 4d": 44, "Al 3p": 25, "La 5d": 12, "La 4f": 4, "the rest": 16}, "states_at_the_fermi_level_per_eV_per_atom_of_its_element": {"La 5d": 0.42, "La 4f": 0.12, "Y 4d": 0.38, "Al 3p": 0.17}}, "structure": {"cell": {"a": 3.651, "c": 18.152}, "sites": [["La", "1a", 0, 0, 0], ["Y", "2g", 0, 0, 0.2078], ["Y", "2g", 0, 0, 0.4027], ["Al", "1d", 0.5, 0.5, 0.5], ["Al", "2h", 0.5, 0.5, 0.1133], ["Al", "2h", 0.5, 0.5, 0.3051]], "relaxed_in": "r²SCAN", "starting_structure": "a calculated one from the Alexandria database"}, "ground_state": {"method": "r²SCAN", "program": "our DFT code", "energy_above_hull_meV_per_atom": 49, "magnetic_order": "none"}, "notes_on_the_results": {"notes": ["Within 1.5 eV of the Fermi level the density of states, per eV and atom and averaged over about 0.1 eV, is highest (1.58) at +0.90 eV. Within 1.5 eV of the Fermi level it is lowest (0.34) at −0.05 eV."]}, "run_times": {"this_property": ["Our DFT code, r²SCAN single point with density of states (10 atoms, 300 k-points, 1,296-point k-mesh for the density of states): 16 s on 16 vCPUs (AMD EPYC)."]}}